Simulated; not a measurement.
{"formula": "MoF5", "space_group": "C2/m", "property": "relaxed structure and ground state", "method": {"name": "r²SCAN+D3", "program": "dft", "in_general": "The crystal is relaxed with density functional theory in a plane-wave PAW code, using r²SCAN+D3, with spin. That is r²SCAN, a meta-GGA functional, with the D3(BJ) correction for dispersion forces. DFT starts from a learned potential's guess (PET-MAD or PET-OMat) where that lies near the starting structure, and from the starting structure too where the guess goes far. A few collinear magnetic orders are tried wherever a moment survives, and the relaxation keeps the starting symmetry unless such an order lowers it. All this is at 0 K, for perfectly ordered crystals, without zero-point energy, spin–orbit coupling or a Hubbard U. D3 adds an attraction between pairs of atoms, whose strength goes by their elements and their numbers of neighbours. It is used with Becke–Johnson damping and without its three-body term. D4 has one, but its pair terms differ too, since they depend on charges and have other fitted numbers. In the binding between layers, chains or molecules, that difference outweighed the triples in about half of 38 crystals that we compared. For some elements the pairs' strength can change abruptly with the number of neighbours, which put steps of up to 75 meV per atom in the energies of their measured crystals as we scaled the cells. Such steps turned up with Cr, Mn, Fe, Co, Ni, Ge, Mo, Tc, Ru, Pd, In, Sn, W, Re, Tl and Pb, though seldom with some of them."}, "notes": ["The dispersion term of r²SCAN+D3 can change abruptly with an atom's number of neighbours. As we scaled measured crystals' cells, this put steps of up to 13 meV per atom in the energies of some with Mo. We didn't check this crystal or its elements' references for such a step. One could make its cell and energy wrong."], "caution": "Some of these results are doubtful; see the notes after them.", "structure": {"cell": {"a": 9.437, "b": 14.142, "c": 4.996, "beta": 97.96}, "sites": [["Mo", "4g", 0, 0.2057, 0], ["Mo", "4i", 0.2595, 0, 0.7469], ["F", "4i", 0.1306, 0, 0.4412], ["F", "4i", 0.338, 0, 0.0997], ["F", "8j", 0.109, 0.1865, 0.3241], ["F", "8j", 0.1168, 0.2953, 0.8779], ["F", "8j", 0.1274, 0.1023, 0.87], ["F", "8j", 0.1261, 0.4065, 0.3607]], "relaxed_in": "r²SCAN+D3", "starting_structure": "a calculated one from the Materials Project", "before_relaxation": {"space_group": "C2/m", "cell": {"a": 9.505, "b": 14.109, "c": 5.052, "beta": 96.62}, "sites": [["Mo", "4g", 0, 0.2069, 0], ["Mo", "4i", 0.2596, 0, 0.7422], ["F", "4i", 0.1328, 0, 0.4434], ["F", "4i", 0.3372, 0, 0.0886], ["F", "8j", 0.1055, 0.1878, 0.3192], ["F", "8j", 0.1186, 0.2966, 0.8807], ["F", "8j", 0.1272, 0.1024, 0.8696], ["F", "8j", 0.1272, 0.4053, 0.3667]]}}, "values": {"volume_Å3_per_atom": 13.76, "density_g_per_cm3": 3.84, "formation_energy_eV_per_atom": -2.677, "band_gap_eV": 0.76, "least_direct_gap_eV": 0.76, "magnetic_order": "ferrimagnetic", "net_spin_moment_μB_per_formula_unit": 0.0, "largest_atomic_spin_moment_μB": 0.47}, "notes_on_the_results": {"notes": ["Relaxed MoF₅: space group C2/m, 24 atoms in the primitive cell, 13.76 Å³ per atom, 3.84 g/cm³", "Neighbours: Mo1 has 6 F (2 at 1.81, 2 at 1.84 and 2 at 2.05 Å) [MoF₆ octahedron, uneven bonds, angles 84 to 96°]. Mo2 has 6 F (4 at 1.81 to 1.83 and 2 at 2.06 Å) [MoF₆ octahedron, uneven bonds, angles 84 to 96°]. F1, F2, F3, F4 and F6 have 1 Mo at 1.81 to 1.84 Å. F5 has 2 Mo at 2.05 and 2.06 Å (178° apart).", "The strongest bonds, judged by their lengths, form separate Mo₄F₂₀ groups, and the shortest contact between those is F–F at 2.61 Å.", "Formation energy: −2.677 eV per atom, from bcc Mo (space group Im-3m) and F₂ molecules.", "D3's coefficients for Mo aren't steady in this crystal. As its lengths go from 85% to 102%, their change moves D3's energy by 15.6 meV per atom, by the program s-dftd3. In our tests of HSE06+D3, crystals in which it moved by over 8 meV per atom typically came out 2% larger in volume than in r²SCAN+rVV10, and others 3% smaller. So this cell and its energy may be false.", "Magnetism: ferrimagnetic, with no net moment. Its opposed Mo moments are equal, as in an antiferromagnet, and it counts as ferrimagnetic only because no symmetry relates their sites. Spins are opposed in all of the Mo1–Mo2 pairs at 4.11 Å and in all at 4.82 Å. The pairs that F bridges at over 140° are Mo–F–Mo at 4.11 Å (178°), all opposed. The moments within atomic spheres, whose radii are about 0.4 of each atom's shortest bond and so grow with it, are Mo1 0.47, Mo2 −0.47, F4 0.06, F6 −0.06 μB.", "No state is clearly lower than this one, of those found from 23 collinear starts. On the structure relaxed from parallel spins, rougher runs with fewer k-points give the states these energies in meV per Mo, by the share of pairs that are opposed: all of Mo1–Mo2 at 4.13 Å, half at 4.82 Å and none of Mo1–Mo1 at 4.99 Å, −28; all of Mo1–Mo2 at 4.13 Å, none at 4.82 Å and all of Mo1–Mo1 at 4.99 Å, −28; all of Mo1–Mo2 at 4.13 Å, all at 4.82 Å and all of Mo1–Mo1 at 4.99 Å, −28; this order (all of Mo1–Mo2 at 4.13 Å, all at 4.82 Å and none of Mo1–Mo1 at 4.99 Å), −28; parallel, 0. With each relaxed and with the full k-points, this state lies 29 meV per Mo below parallel spins. The order that is lowest in the list has no final run to set against this one, so the pattern of the opposed spins is in doubt. The list leaves out further states, from −28 up.", "Band gap (r²SCAN+D3): 0.76 eV, direct, at the zone-boundary point k = (0.5, 0.5, −0.5). Both edges belong to the spin of the negative moments. The valence bands are as high at Γ, to within 0.01 eV. Here k is in the reciprocal axes of the conventional cell."], "on_the_method": {"caveats": ["The order that is lowest in the list has no final run to set against this one, so the pattern of the opposed spins is in doubt.", "D3's coefficients for Mo aren't steady in this crystal. As its lengths go from 85% to 102%, their change moves D3's energy by 15.6 meV per atom, by the program s-dftd3. In our tests of HSE06+D3, crystals in which it moved by over 8 meV per atom typically came out 2% larger in volume than in r²SCAN+rVV10, and others 3% smaller. So this cell and its energy may be false.", "D3's coefficients change steeply with this crystal's size, which may have given it a false cell, energy, modulus or magnetic order."]}}, "run_times": {"this_calculation": ["r²SCAN+D3 single point, 29 runs (spin-polarised): from 4 s (24 atoms, 45 k-points, light settings) to 49 s (24 atoms, 36 k-points) on 16 vCPUs, summing to 6.7 min.", "r²SCAN+D3 single point (24 atoms, 45 k-points, light settings): 11 s on 4 vCPUs (AMD EPYC).", "r²SCAN+D3 relaxation, 6 runs (spin-polarised): from 13 s (24 atoms, 128 k-points, 2 steps) to 83 s (48 atoms, 4×4×4 k-mesh, 2 steps) on 16 vCPUs, summing to 3.0 min.", "r²SCAN+D3 single point with band energies, 2 runs (24 atoms, 128 k-points, spin-polarised): 22 s (bands at 124 k-points) and 68 s (bands at 76 k-points) on 16 vCPUs.", "s-dftd3, D3 dispersion energies at several volumes (24 atoms): 1 s on 4 vCPUs (AMD EPYC).", "Together these used 3.0 vCPU-hours."]}}